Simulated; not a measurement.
{"formula": "Ca2TaWN5", "space_group": "Cmc2_1", "property": "spontaneous polarisation and its reversal", "method": {"name": "r²SCAN, with a search for a non-polar structure from which the Berry phase could be followed, at 0 K", "program": "The DFT code, with our own scripts for that search", "known_error": "In our tests on eight crystals a second program repeated the reference's energy within about 4 meV per atom, but those references all had sound paths to their crystals, and lay less than 200 meV per atom above them."}, "notes": ["The reference was relaxed with its symmetry held, and is given with its own axes, origin and order of sites.", "The search went on to far references, which take a large shear, or a shift of over 1.2 Å for some atom or 0.56 Å as a root mean square.", "Of three far references that were found, DFT was given only the two that a learned potential, PET-OMat, chose after relaxing each itself. No value here is the potential's.", "References were sought only in the crystal's primitive cell. An antipolar order that needs a larger cell wasn't tried, and could lie far lower, even below the crystal.", "The values leave out spin–orbit coupling.", "The remaining notes are on the crystal's structure and ground state.", "The gap in r²SCAN is typically 20 to 30% too narrow, by our tests."], "caution": "Some of these results are doubtful; see the notes after them.", "structure": {"cell": {"a": 3.286, "b": 13.36, "c": 10.987}, "sites": [["Ca", "4a", 0, 0.0917, 0], ["Ca", "4a", 0, 0.1481, 0.3468], ["Ta", "4a", 0, 0.2284, 0.6222], ["W", "4a", 0, 0.4517, 0.2266], ["N", "4a", 0, 0.0478, 0.6367], ["N", "4a", 0, 0.2754, 0.0108], ["N", "4a", 0, 0.3138, 0.2584], ["N", "4a", 0, 0.3655, 0.6622], ["N", "4a", 0, 0.4941, 0.8765]], "relaxed_in": "r²SCAN", "starting_structure": "a calculated one from the Alexandria database"}, "values": {"spontaneous_polarisation_μC_per_cm2": null, "switching_barrier_upper_bound_meV_per_atom": null, "polar_well_depth_upper_bound_meV_per_atom": null, "ideal_switching_field_upper_bound_MV_per_cm": null, "reference_energy_above_the_crystal_meV_per_atom": 335, "reference_structure": {"space_group": "Cmcm", "cell": {"a": 3.304, "b": 15.613, "c": 8.987}, "sites": [["Ca", "8f", 0, 0.3916, 0.0657], ["Ta", "4c", 0, 0.7155, 0.25], ["W", "4c", 0, 0.0544, 0.25], ["N", "4a", 0, 0, 0], ["N", "4c", 0, 0.5025, 0.25], ["N", "4c", 0, 0.8309, 0.25], ["N", "8f", 0, 0.1662, 0.1167]]}}, "ground_state": {"method": "r²SCAN", "program": "dft", "energy_above_hull_meV_per_atom": 62, "magnetic_order": "none"}, "notes_on_the_results": {"notes": ["No polarisation or barrier is given. The reference is a non-polar structure halfway to the reversed crystal, but it has no gap, or one under 0.15 eV, in r²SCAN (whose gaps are usually too narrow). Each atom is taken straight to a nearby place of its kind in the reversed copy, so routes on which a group turns far, and most on which layers slide, aren't tried.", "The reference lies so high that it says little of how firmly the crystal is polar, and no depth is given for the polar well.", "A far one, in space group Cmcm, lies 177 meV per atom above the crystal. It gives no polarisation, since it has no gap, or one under 0.15 eV, in r²SCAN (whose gaps are usually too narrow).", "A far one, in space group Cccm, lies 525 meV per atom above the crystal. It gives no polarisation, since it has no gap, or one under 0.15 eV, in r²SCAN (whose gaps are usually too narrow)."]}, "run_times": {"this_property": ["r²SCAN relaxation, 7 runs (18 atoms): from 12 s (45 k-points, 9 steps) to 23 s (180 k-points, 5 steps) on 16 vCPUs (AMD EPYC), summing to 2.2 min.", "r²SCAN single point, 3 runs (18 atoms): from 16 s (450 k-points) to 19 s (540 k-points) on 16 vCPUs (AMD EPYC), summing to 51 s.", "The learned potential PET-OMat, screening of polarisation-switching paths (18 atoms, 3 paths): 20 s on 4 vCPUs (Intel Xeon).", "r²SCAN single point with band energies, 4 runs (18 atoms, 240 k-points): from 12 s (bands at 11 k-points) to 35 s (bands at 656 k-points) on 16 vCPUs (AMD EPYC), summing to 86 s.", "Together these used 73 vCPU-minutes."]}}